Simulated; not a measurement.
{"formula": "Zr3O3N2", "space_group": "Cmc2_1", "property": "dielectric response", "method": {"name": "r²SCAN perturbation theory, at 0 K", "program": "dft", "known_error": "In our tests against measurements, in r²SCAN, electronic permittivities over 5, in transition metals' compounds, were typically 16% too high (12 crystals), and static ones under 20 in those compounds were 13% off (10, mostly measured at room temperature)."}, "notes": ["The indices and the reflectance, at normal incidence, hold well below the gap and above the vibrations, and the polarisability is by Clausius and Mossotti's relation. A single permittivity is a mean over directions, and the single index and the reflectance follow from the mean electronic permittivity. The principal indices are listed lowest first, and the birefringence is their spread.", "Tensors have x along a and y in the plane of a and b, and a Born tensor is that of the atom at its site's listed position, with a row for each direction of the field. An element's sites are numbered in the structure's order.", "The listed frequencies are harmonic, at Γ and transverse, with each degenerate set given once. Stability away from Γ wasn't calculated.", "The static permittivity is for a cell that keeps its shape, so it leaves out any part from a piezoelectric strain.", "The remaining notes are on the crystal's structure and ground state.", "The gap in r²SCAN is typically 20 to 30% too narrow, by our tests."], "caution": "Some of these results are doubtful; see the notes after them.", "values": {"static_permittivity": 19.1, "electronic_permittivity": 5.44, "ionic_permittivity": 13.6, "refractive_index": 2.33, "principal_refractive_indices": [2.264, 2.339, 2.394], "birefringence": 0.131, "reflectance_below_the_gap": 0.16, "electronic_polarisability_Å3_per_formula_unit": 16.4, "static_permittivity_tensor": [[15.2, 0, 0], [0, 17.8, 0], [0, 0, 24.2]], "electronic_permittivity_tensor": [[5.12, 0, 0], [0, 5.73, 0], [0, 0, 5.47]], "born_charges_e": [{"site": "Zr1", "mean": 5.04, "tensor": [[4.58, 0, 0], [0, 6.38, -0.14], [0, -0.45, 4.15]]}, {"site": "Zr2", "mean": 4.83, "tensor": [[5.31, 0, 0], [0, 5.0, -0.69], [0, -0.64, 4.19]]}, {"site": "Zr3", "mean": 5.46, "tensor": [[4.45, 0, 0], [0, 4.77, 0.21], [0, 1.12, 7.17]]}, {"site": "O1", "mean": -2.64, "tensor": [[-0.79, 0, 0], [0, -3.79, 0.76], [0, 1.03, -3.34]]}, {"site": "O2", "mean": -2.76, "tensor": [[-3.73, 0, 0], [0, -1.83, -0.43], [0, -0.06, -2.73]]}, {"site": "O3", "mean": -2.77, "tensor": [[-3.88, 0, 0], [0, -2.44, 0.41], [0, 0.11, -2.01]]}, {"site": "N1", "mean": -3.5, "tensor": [[-1.17, 0, 0], [0, -5.07, -0.39], [0, -1.26, -4.27]]}, {"site": "N2", "mean": -3.66, "tensor": [[-4.78, 0, 0], [0, -3.03, -0.07], [0, -0.33, -3.16]]}], "infrared_active_frequencies_cm-1": [111, 122, 133, 154, 166, 178, 183, 188, 218, 226, 263, 266, 279, 289, 292, 304, 336, 363, 363, 392, 401, 419, 442, 451, 453, 497, 510, 518, 522, 554, 569, 601, 674, 688, 731, 782, 797], "permittivity_that_each_adds": [0.19, 0.16, 0.09, 0.01, 0.02, 0.01, 0.01, 0.09, 0.0, 0.03, 2.92, 0.2, 0.48, 0.02, 0.08, 0.46, 1.59, 1.89, 0.0, 0.35, 0.06, 0.26, 2.81, 0.22, 0.0, 0.37, 0.47, 0.0, 0.03, 0.31, 0.14, 0.01, 0.06, 0.03, 0.1, 0.02, 0.09], "other_optical_frequencies_cm-1": [106, 115, 163, 201, 249, 472, 517, 623], "highest_polar_longitudinal_frequency_cm-1": 863}, "structure": {"cell": {"a": 3.966, "b": 10.741, "c": 10.794}, "sites": [["Zr", "4a", 0, 0.1352, 0], ["Zr", "4a", 0, 0.1372, 0.3839], ["Zr", "4a", 0, 0.1841, 0.69], ["O", "4a", 0, 0.0433, 0.822], ["O", "4a", 0, 0.245, 0.1793], ["O", "4a", 0, 0.308, 0.5203], ["N", "4a", 0, 0.048, 0.5524], ["N", "4a", 0, 0.2924, 0.8636]], "relaxed_in": "r²SCAN", "starting_structure": "a calculated one from the Materials Project"}, "ground_state": {"method": "r²SCAN", "program": "dft", "energy_above_hull_meV_per_atom": 67, "magnetic_order": "none"}, "notes_on_the_results": {"notes": ["The k-mesh may be coarse for the vibrations. It wasn't refined further, since a small error in their forces would change the static permittivity by under 4%.", "Of the 13.6 that the ions add to the mean permittivity, 2.92 comes from the vibration at 263 cm⁻¹ (kinetic energy 46% Zr, 40% O and 14% N), 2.81 from that at 442 cm⁻¹ (64% O, 21% N and 15% Zr) and 1.89 from that at 363 cm⁻¹ (66% O and 26% Zr). The lowest vibration that adds 0.1 or more is at 111 cm⁻¹ (80% Zr and 12% O), and adds 0.19. The polar vibrations' mean frequency, weighted by what each adds and taken over inverse squares, is 304 cm⁻¹.", "The lowest optical vibration's kinetic energy is 76% Zr and 18% O, and the highest one's 86% N.", "The remaining notes are on the crystal's structure and ground state.", "Another structure of this formula, one from the Materials Project in space group Cm, lies 64 meV per atom below the crystal."]}, "run_times": {"this_property": ["r²SCAN DFPT Γ-point phonons, permittivity and Born charges with their ground state (16 atoms, 48 k-points, further k-points of its own for the field's response): 32 s on 16 vCPUs (AMD EPYC)."]}}